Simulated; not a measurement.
{"formula": "Ta2O3(TeO3)2", "space_group": "P2_1/c", "property": "point defect", "of": {"defect": "interstitial Te"}, "method": {"name": "r²SCAN supercell at one k-point, searched from several starting structures in PBEsol, relaxed in VASP, given its energies by single points in our DFT code, corrected for its size, and set against HSE06's band edges", "program": "VASP 6.6.1 for the supercells' structures, with our DFT code for their energies, our DFT code for the band edges and the permittivity, and pydefect 0.10.1 for the correction", "known_error": "This sort of defect wasn't checked systematically, but donors' levels deeper than 0.1 eV were 0.4 eV from measured ones on average, and anion vacancies' 0.6 eV; formation energies were 0.5 eV off for Schottky and Frenkel pairs, nearly all in halides, and a like calculation of neutral oxygen vacancies was 0.8 eV off. All those tests but the oxygen vacancies' had VASP's energies for the supercells, and not our DFT code's. The cells weren't relaxed again in our DFT code, which would usually change the energies only slightly. A capture's relaxation and emission peak are more sensitive to that."}, "notes": ["Charges from +6 to −4 were calculated, in a supercell of 104 atoms whose images lie 10.4 Å apart. There, at one mean-value k-point, away from Γ, VASP relaxed 34 defect structures with PBEsol, and then, with r²SCAN, the best at each charge that the defect held. A relaxation stops, often at its first step in the second functional, once it is predicted to gain under 4 meV more in the first or 8 meV in the second, and that gain is counted. One that runs out of steps may have up to 50 meV left. The size correction (after Kumagai and Oba) uses a static permittivity of 20 to 27 by axis.", "The remaining notes are on the crystal's structure and ground state.", "In a wide-gap oxide of Ti, V, Nb, Ta, Mo or W, the gap in r²SCAN is typically 0 to 15% below the measured edge of absorption, by our tests."], "caution": "Some of these results are doubtful; see the notes after them.", "structure": {"cell": {"a": 7.155, "b": 7.557, "c": 14.731, "beta": 102.78}, "sites": [["Ta", "4e", 0.0538, 0.2011, 0.9329], ["Ta", "4e", 0.3671, 0.0042, 0.5986], ["Te", "4e", 0.1292, 0.6367, 0.8162], ["Te", "4e", 0.461, 0.064, 0.8338], ["O", "2a", 0, 0, 0], ["O", "2d", 0.5, 0, 0.5], ["O", "4e", 0.0946, 0.5923, 0.6886], ["O", "4e", 0.1142, 0.0977, 0.3531], ["O", "4e", 0.1751, 0.6705, 0.0526], ["O", "4e", 0.2076, 0.196, 0.5439], ["O", "4e", 0.2771, 0.0487, 0.7202], ["O", "4e", 0.2845, 0.065, 0.9104], ["O", "4e", 0.3986, 0.657, 0.8327], ["O", "4e", 0.4803, 0.1914, 0.3284]], "relaxed_in": "r²SCAN", "starting_structure": "a measured one from the Crystallography Open Database"}, "values": {"host_band_gap_eV": 4.67, "stable_charges": [6, 4, 2, 0, -2, -4], "further_charges_may_be_stable": true, "transition_levels": [{"charges": "+6/+4", "above_valence_band_eV": 1.18, "below_conduction_band_eV": 3.49}, {"charges": "+4/+2", "above_valence_band_eV": 2.49, "below_conduction_band_eV": 2.19}, {"charges": "+2/0", "above_valence_band_eV": 2.82, "below_conduction_band_eV": 1.85}, {"charges": "0/-2", "above_valence_band_eV": 3.61, "below_conduction_band_eV": 1.07}, {"charges": "-2/-4", "above_valence_band_eV": 3.98, "below_conduction_band_eV": 0.69}], "formation_energy_with_fermi_level_at_valence_band_top_eV": {"+6": -9.87, "+4": -7.51, "+3": -4.68, "+2": -2.54, "+1": 0.31, "0": 3.1, "-1": 7.43, "-2": 10.31, "-3": 14.66, "-4": 18.27}, "formation_energy_with_fermi_level_in_mid_gap_eV": 1.83, "growth_for_these_energies": {"favours_the_defect": "most", "chemical_potentials_from_elements_at_0_K_eV": {"Te": 0.0}, "in_equilibrium_with": ["elemental Te"]}, "opposite_growth": {"chemical_potentials_from_elements_at_0_K_eV": {"Te": -1.11}, "in_equilibrium_with": ["O₂ gas at 1000 K and 1 bar", "solid Ta₆O₁₃(TeO₃)₂ (structure by analogy)"], "adds_to_formation_energy_eV": 1.12}, "capture_of_a_carrier": {"charge_before": 3, "captures": "electron", "zero_phonon_line_eV": 2.54, "relaxation_energy_eV": 0.83, "mean_phonon_energy_meV": 59, "huang_rhys_factor": 14.1, "classical_barrier_to_nonradiative_capture_eV": 0.87, "emission_peak_if_radiative_eV": 1.7, "emission_width_at_300_K_eV": 0.58}}, "ground_state": {"method": "r²SCAN", "program": "our DFT code", "energy_above_hull_meV_per_atom": 0, "magnetic_order": "none"}, "notes_on_the_results": {"notes": ["Aligned by the mean electrostatic potential, HSE06's valence-band top lies 0.61 eV below r²SCAN's, and its conduction-band bottom 0.32 eV above r²SCAN's, whose gap is 3.74 eV with the supercell's settings. These values leave out spin–orbit coupling, which narrows the ground state's gap by 0.10 eV. Unless it is said below, a deep level stays put while those edges move, so its depth changes by that edge's shift.", "The formation energies and levels are from single points in our DFT code with r²SCAN, at the same k-point, on the structures that VASP relaxed: the perfect cell's and the defect's at charges of +6, +5, +4, +3, +2, +1, 0, −1, −2, −3 and −4. The elements' energies are our DFT code's too, as the chemical potentials are. The structures, the spins, the orbitals that decide which states count, the trapped electron's binding and the relaxation that follows a capture are VASP's. So are r²SCAN's own gap and band edges above, and the energy by which the perfect crystal traps a carrier, which therefore compares only roughly with the energies here.", "The level (+6/+4) is where those two charges cross, but the charge +5 may be stable between them, since the search for a trapped electron found only one that has at most a quarter of its orbital on any one atom, and whose depth this method can't give. Such a carrier can still be a small polaron that one atom shares with its neighbours. By r²SCAN or r²SCAN+rVV10, with the self-interaction taken out, most that we examined had over two thirds of their orbital on seven atoms. The charge of +4 may not be stable at all, since the state at a charge of +5 may lie lower. The level (+4/+2) takes more than one electron at once (negative U), and there the charge +3 lies 0.35 eV higher. The level (+2/0) takes more than one electron at once, but there the charge +1 lies 0.04 eV higher, so near that a negative U isn't shown. The level (0/−2) takes more than one electron at once (negative U), and there the charge −1 lies 0.72 eV higher. The level (−2/−4) takes more than one electron at once (negative U), and there the charge −3 lies 0.37 eV higher.", "At a charge of +4, it has 5 O at 1.90 to 2.29 Å, and 2 Te atoms have moved 1.0 to 1.3 Å away from it. At a charge of +2, it has 4 O at 2.03 to 2.48 Å. At a charge of +6, it has 6 O at 1.91 to 2.06 Å, and one Te atom has moved 0.9 Å away from it. At a charge of 0, it has 2 O at 2.12 to 2.45 Å. At a charge of −2, it has 8 O at 2.77 to 3.34 Å, 2 Ta at 2.83 Å and 3 Te at 2.93 to 3.37 Å, and one O atom has moved 1.0 Å away from it.", "At a charge of +3 the defect can capture an electron from the conduction-band bottom, which frees 2.54 eV. The atoms then move, by 3.9 amu^½ Å in mass-weighted distance, and give 0.83 eV to phonons, so the emission peaks at 1.70 eV. Of that relaxation, 0.26 eV is the correction for the cell's size, mostly for the ions' polarisation beyond it. The motion and its forces are only those within the cell. By the forces that set off that motion, the phonons' mean energy is 59 meV, and so the Huang–Rhys factor is 14. That makes the band 0.52 eV wide at half its height in the cold, and 0.58 eV at 300 K. The two states' parabolas cross 0.87 eV up, which is the classical barrier to capture without light. Any error in HSE06's gap passes into these energies. This capture is at the level (+3/+2), 2.14 eV above the valence-band top and 2.54 eV below the conduction-band bottom. That isn't among the levels above, since the state at a charge of +3 misses being stable by 0.35 eV where it comes nearest. In that state, with one unpaired electron and 55% of the atoms' spin on one Te, it has 3 O at 1.96 to 2.21 Å. Stiff modes rule the phonons' mean energy, so the Huang–Rhys factor is a lower bound. The electron is taken from its band's edge, though by this method it first traps itself in this crystal, by 0.43 eV, which would lower the zero-phonon line by as much. In our tests in GaN, this method's emission peaks were 0.15 to 0.9 eV too low.", "At a charge of +6 the correction for the cell's size is 2.9 eV. It takes the charge as a point, and hasn't been tested here at so high a charge, so what rests on that state is less sure than usual.", "These further numbers aren't settled. A state at a charge of +5 isn't counted, since a carrier might trap itself more deeply. If it is counted, then by r²SCAN's own states, at +6, +5, +4, +3, +2, +1, 0, −1, −2, −3 and −4, the metastable (+6/+5) lies 1.39 eV above the valence-band top. At a charge of +5 the search for a trapped electron found one that is bound by 2.98 eV, but only 25% of it lies on its leading atom. The distortion that traps the electron costs 1.39 eV, so that its light would peak at 0.31 eV.", "O₂ is taken as no richer than at 1000 K and 1 bar, and all else is at 0 K. With the Fermi level less than 1.88 eV above the valence-band top, or less than 0.11 eV below the conduction-band bottom, its energy is below zero, so it would form until it had pushed the Fermi level back.", "The size correction reaches 2.9 eV, so the energy at a charge of +6 and +4 is less sure. Its structure at a charge of −4 isn't described here, and may differ by bonds that are broken or made. Each charge's spin was chosen at a k-point that splits degenerate levels, and in PBEsol unless another came close there, so a higher one may be the true one. Only its likeliest places were calculated, so a lower one may have been missed. Only the nearest neighbours are listed, so longer bonds may be left out. In such a compound of Ta, HSE06's gap may be too wide as well as too narrow, and the levels' depths err with it. The edges' error also passes into the formation energies of charged states, and of those with a shallow or localised carrier."]}, "run_times": {"this_property": ["Our DFT code, r²SCAN single point (52 atoms, 18 k-points): 15 s on 16 vCPUs (Intel Xeon).", "Our DFT code, HSE06 single point with band energies (52 atoms, 8 k-points, bands at 2 k-points): 2.1 min on 32 vCPUs (AMD EPYC).", "Our DFT code, r²SCAN single point with band energies (52 atoms, 24 k-points, bands at 4 k-points): 11 s on 16 vCPUs (AMD EPYC).", "Our DFT code, r²SCAN DFPT Γ-point phonons, permittivity and Born charges with their ground state (52 atoms, 18 k-points, further k-points of its own for the field's response): 2.8 min on 16 vCPUs (AMD EPYC).", "pydefect, finite-size charge corrections, 47 runs: 1 to 5 s each on 4 vCPUs (AMD EPYC), summing to 1.7 min.", "Our DFT code, r²SCAN single point, 12 runs (1 k-point): from 38 s (105 atoms, charged cell) to 4.3 min (105 atoms, spin-polarised, charged cell) on 4 vCPUs (Intel Xeon), summing to 25 min.", "Its runs, timed or not, include those on the perfect crystal, and any on an element, but not those behind its hull of competing phases."]}}